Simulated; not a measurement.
{"formula": "BaHfS3", "space_group": "Pnma", "property": "elastic stiffness", "method": {"name": "r²SCAN, from the stresses under strains of about 1% with the atoms relaxed, at 0 K", "program": "dft", "known_error": "In our tests of r²SCAN on semiconductors and insulators without moments, the bulk modulus was typically 6% from the measured one (167 crystals), and the shear modulus 4%, mostly too high (57)."}, "notes": ["The constants are the independent ones, in Voigt's notation, with x along a and y in the plane of a and b.", "The first three moduli are a polycrystal's, as Hill's means of Reuss's and Voigt's bounds, and they give the sound speeds and the Debye temperature. The hydrostatic bulk modulus is a single crystal's, in the limit of zero pressure. The minimum conductivity is Cahill's estimate of what vibrations alone would carry in the same solid fully disordered, at high temperature, and isn't the crystal's.", "An elastically stable crystal can still have unstable vibrations.", "The values leave out spin–orbit coupling.", "The remaining notes are on the crystal's structure and ground state.", "The gap in r²SCAN is typically 20 to 30% too narrow, by our tests.", "With spin–orbit coupling a gap in r²SCAN is usually too narrow, so it needn't be nearer the real one than the gap without."], "caution": "The crystal's structure or ground state is in some doubt; see the notes after the results.", "structure": {"cell": {"a": 7.059, "b": 9.96, "c": 7.012}, "sites": [["Ba", "4c", 0.0412, 0.25, 0.4917], ["Hf", "4a", 0, 0, 0], ["S", "4c", 0.4961, 0.25, 0.5591], ["S", "8d", 0.2144, 0.5308, 0.7147]], "relaxed_in": "r²SCAN", "starting_structure": "a calculated one from the Materials Project"}, "values": {"bulk_modulus_GPa": 79.7, "shear_modulus_GPa": 39.1, "young_modulus_GPa": 101, "poisson_ratio": 0.29, "elastically_stable": true, "elastic_constants_GPa": {"C11": 124, "C12": 44.0, "C13": 63.8, "C22": 145, "C23": 58.2, "C33": 117, "C44": 39.3, "C55": 45.6, "C66": 40.9}, "density_g_per_cm3": 5.55, "hydrostatic_bulk_modulus_GPa": 79.7, "bulk_modulus_bounds_GPa": [79.7, 79.8], "shear_modulus_bounds_GPa": [38.3, 39.9], "universal_anisotropy_index": 0.2, "bulk_over_shear_modulus": 2.04, "young_moduli_along_x_y_z_GPa": [87.8, 115, 74.7], "linear_compressibilities_along_x_y_z_per_TPa": [4.59, 3.84, 4.13], "longitudinal_sound_speed_km_per_s": 4.87, "transverse_sound_speed_km_per_s": 2.65, "mean_sound_speed_km_per_s": 2.96, "debye_temperature_K": 303, "minimum_lattice_thermal_conductivity_W_per_m_K": 0.67}, "ground_state": {"method": "r²SCAN", "program": "dft", "energy_above_hull_meV_per_atom": 0, "magnetic_order": "none"}, "notes_on_the_results": {"notes": ["The remaining notes are on the crystal's structure and ground state.", "Learned potentials relaxed some other structures of this formula and put them higher, and DFT didn't calculate them, so one may still be lower."]}, "run_times": {"this_property": ["r²SCAN relaxation in a fixed cell for the elastic constants, 7 runs (20 atoms, 36 k-points): from 13 s (3 steps) to 22 s (4 steps) on 16 vCPUs (AMD EPYC), summing to 2.0 min."]}}